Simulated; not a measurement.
{"formula": "MnBr2", "space_group": "R-3m", "property": "band gap", "method": {"name": "HSE06, without phonons or spin–orbit coupling", "program": "dft", "known_error": "We have no test on such salts of divalent manganese, and in our tests on ten ionic halides without moments, to which it gave 4 to 6 eV, HSE06 was 1.1 to 2.6 eV narrower than the measured band gap."}, "notes": ["Whether the gap is direct is judged in the zone of the magnetic cell, which is twice as large as the crystal's primitive cell and folds its bands.", "Excitations within a partly filled d shell can absorb light far below this gap.", "The remaining notes are on the crystal's structure and ground state.", "r²SCAN+U+rVV10 can choose the wrong magnetic order, or give one to a crystal that really has none."], "structure": {"cell": {"a": 3.862, "c": 18.772}, "sites": [["Mn", "3a", 0, 0, 0], ["Br", "6c", 0, 0, 0.2525]], "relaxed_in": "r²SCAN+U+rVV10 (U = 1.7 eV on Mn)", "starting_structure": "a calculated one from the Materials Project"}, "values": {"band_gap_eV": 4.12, "gap_type": "indirect", "least_direct_gap_eV": 4.29, "sizes_of_the_largest_moments_within_atomic_spheres_μB": {"Mn": 4.57}}, "measured": ["Measured on MnBr2 (P-3m1): band gap 5.1 eV (film, 2 layers, 1.7 K, scanning tunnelling spectroscopy).", "Measured on MnBr2 (P-3m1): band gap 4.4 eV (film, 1 layer, 1.7 K, scanning tunnelling spectroscopy).", "Measured on MnBr2 (trigonal, P-3m1): ordered moment 5 μB (for Mn, 1.35 K).", "Measured on MnBr2 (CdI2 type, P-3m1): ordered moment 5 μB (for Mn)."], "ground_state": {"method": "r²SCAN+U+rVV10", "program": "dft", "energy_above_hull_meV_per_atom": 0, "band_gap_eV": 3.51, "magnetic_order": "antiferromagnetic"}, "run_times": {"this_property": ["HSE06 single point with band energies (6 atoms, 49 k-points, bands at 4 k-points, spin-polarised): 14 s on 16 vCPUs (AMD EPYC)."]}}